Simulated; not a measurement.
{"formula": "K3NpO4(OH)2", "space_group": "Pccn", "property": "electric field gradients and quadrupole couplings", "method": {"name": "r²SCAN", "program": "dft", "known_error": "In our tests on 74 crystals, 83 quadrupole couplings of various elements lay typically 10% from the measured ones, and within 25% four times in five, though small ones can be far off."}, "notes": ["The gradients are for atoms at rest. Vzz is the tensor's principal value of largest size. A coupling is the size of eQVzz/h, for the isotope's tabulated quadrupole moment Q (Stone, IAEA, INDC(NDS)-0833, 2021). A site's number counts its element's sites in the structure's order. The gradients are calculated with harder PAW data than usual, which can change the gradients at elements other than Np by about a tenth.", "Spin–orbit coupling is left out, which can move the gradients at and beside Np. In our tests it moved some heavy elements' by next to nothing, and Bi's in Bi₂Se₃ by over half.", "Our tests had no ²H. Where water or a CH₃, NH₃ or NH₄ group turns, a measured coupling is an average, and can be far smaller.", "The remaining notes are on the crystal's structure and ground state.", "Where empty 5f levels set the gap, that in r²SCAN can be far narrower than a hybrid functional's, and we haven't tested it against measurement.", "With spin–orbit coupling a gap in r²SCAN is usually too narrow, so it needn't be nearer the real one than the gap without."], "caution": "Some of these results are doubtful; see the notes after them.", "values": {"sites": {"K1": {"Vzz_1e21_V_per_m2": -2.94, "asymmetry": 0.39, "isotope": "39K", "quadrupole_coupling_size_MHz": 4.29, "highest_NQR_line_MHz": 2.2}, "K2": {"Vzz_1e21_V_per_m2": 0.82, "asymmetry": 0.83, "isotope": "39K", "quadrupole_coupling_size_MHz": 1.2, "highest_NQR_line_MHz": 0.665}, "Np": {"Vzz_1e21_V_per_m2": -65.3, "asymmetry": 0.16, "Vzz_axis": "at 87° to its shortest bond (to O)"}, "O1": {"Vzz_1e21_V_per_m2": 3.55, "asymmetry": 0.69, "isotope": "17O", "quadrupole_coupling_size_MHz": 2.2, "highest_NQR_line_MHz": 0.611}, "O2": {"Vzz_1e21_V_per_m2": 11.5, "asymmetry": 0.33, "isotope": "17O", "quadrupole_coupling_size_MHz": 7.09, "highest_NQR_line_MHz": 2.08}, "O3": {"Vzz_1e21_V_per_m2": 3.65, "asymmetry": 0.83, "isotope": "17O", "quadrupole_coupling_size_MHz": 2.26, "highest_NQR_line_MHz": 0.615}, "H": {"Vzz_1e21_V_per_m2": 3.98, "asymmetry": 0.0, "isotope": "2H", "quadrupole_coupling_size_MHz": 0.275, "highest_NQR_line_MHz": 0.206}}}, "structure": {"cell": {"a": 9.95, "b": 10.878, "c": 6.636}, "sites": [["K", "4c", 0.25, 0.25, 0.0901], ["K", "8e", 0.0866, 0.6563, 0.0082], ["Np", "4a", 0, 0, 0], ["O", "8e", 0.0609, 0.1392, 0.853], ["O", "8e", 0.1225, 0.0615, 0.281], ["O", "8e", 0.1455, 0.5972, 0.4011], ["H", "8e", 0.2084, 0.0206, 0.2979]], "relaxed_in": "r²SCAN", "starting_structure": "a calculated one from the Materials Project"}, "ground_state": {"method": "r²SCAN", "program": "dft", "energy_above_hull_meV_per_atom": 0, "magnetic_order": "none"}, "notes_on_the_results": {"notes": ["Where the asymmetry is near 1, Vzz's sign and axis say little.", "The remaining notes are on the crystal's structure and ground state.", "The ground state's band edges weren't searched for again with spin–orbit coupling, so its gap with that may be too wide."]}, "run_times": {"this_property": ["r²SCAN single point with electric field gradients (48 atoms, 60 k-points, 800 eV cutoff): 69 s on 16 vCPUs (AMD EPYC)."]}}